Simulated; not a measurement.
{"formula": "RbTi2(PO4)3", "space_group": "R-3c", "property": "relaxed structure and ground state", "method": {"name": "r²SCAN+D4", "program": "dft", "in_general": "The crystal is relaxed with density functional theory in a plane-wave PAW code, using r²SCAN+D4, with spin. That is r²SCAN, a meta-GGA functional, with the D4 correction for dispersion forces. DFT starts from a learned potential's guess (PET-MAD or PET-OMat) where that lies near the starting structure, and from the starting structure too where the guess goes far. A few collinear magnetic orders are tried wherever a moment survives, and the relaxation keeps the starting symmetry unless such an order lowers it. All this is at 0 K, for perfectly ordered crystals, without zero-point energy, spin–orbit coupling or a Hubbard U. D4 adds an attraction between pairs of atoms, whose strength goes by their elements, their numbers of neighbours and their estimated charges, and a term for triples. For many elements the pairs' strength can change abruptly with the number of neighbours, which put steps of up to 40 meV per atom in the energies of their measured crystals as we scaled the cells. Such steps turned up with Be, Na, Mg, K, Ca, Cr, Mn, Fe, Co, Ni, Rb, Sr, Tc, Ru, Pd, In, Sn, Cs, Ba, Eu, Re, Os, Tl and Pb, though seldom with some of them. Smaller ones, of up to about 7 meV per atom, also turned up with some of the other elements, most often Mo and W."}, "notes": ["The dispersion term of r²SCAN+D4 can change abruptly with an atom's number of neighbours. As we scaled measured crystals' cells, this put steps of up to 11 meV per atom in the energies of some with Rb. We didn't check this crystal or its elements' references for such a step. One could make its cell and energy wrong."], "values": {"volume_Å3_per_atom": 13.09, "density_g_per_cm3": 3.28, "formation_energy_eV_per_atom": -2.823, "band_gap_eV": 3.22, "least_direct_gap_eV": 3.24, "magnetic_order": "none"}, "structure": {"cell": {"a": 8.311, "c": 23.634}, "sites": [["Rb", "6b", 0, 0, 0], ["Ti", "12c", 0, 0, 0.1511], ["P", "18e", 0.2792, 0, 0.25], ["O", "36f", 0.0315, 0.201, 0.8978], ["O", "36f", 0.0669, 0.2126, 0.1995]], "relaxed_in": "r²SCAN+D4", "starting_structure": "a measured one from the Crystallography Open Database", "before_relaxation": {"space_group": "R-3c", "cell": {"a": 8.29, "c": 23.53}, "sites": [["Rb", "6b", 0, 0, 0], ["Ti", "12c", 0, 0, 0.1514], ["P", "18e", 0.2804, 0, 0.25], ["O", "36f", 0.0304, 0.2008, 0.8982], ["O", "36f", 0.0657, 0.2126, 0.1993]]}}, "measured": ["Measured at 295 K: a = 8.290 Å and c = 23.530 Å (Duhlev, Acta Crystallographica C, 1994; COD 2010095). The relaxed volume is 0.9% larger. In the measured cell, the relaxed fractional coordinates put every atom within 0.02 Å of its measured place."], "notes_on_the_results": {"notes": ["Relaxed RbTi₂(PO₄)₃: space group R-3c, 36 atoms in the primitive cell, 13.09 Å³ per atom, 3.28 g/cm³", "Neighbours: Rb has 12 O (6 at 2.87 and 6 at 3.38 Å) [6 more O at 4.01 Å]. Ti has 6 O at 1.94 Å [TiO₆ octahedron, angles 87 to 97°]. P has 4 O at 1.53 Å. O1 has 1 P at 1.53 Å, 1 Ti at 1.94 Å (P–O–Ti 160°) and 1 Rb at 2.87 Å. O2 has 1 P at 1.53 Å, 1 Ti at 1.94 Å (P–O–Ti 143°) and 1 Rb at 3.38 Å. The shortest Rb–Ti distance is 3.57 Å and Rb–P 3.61 Å.", "Formation energy: −2.823 eV per atom, from bcc Rb (space group Im-3m), ω-Ti (space group P6/mmm; r²SCAN+D4 puts this form 18 meV per atom lower than hcp Ti), black P (space group Cmce; measured enthalpies usually start from red P or else from white P, which lies higher) and O₂ molecules.", "Magnetism: no moments survive from a start with parallel spins.", "Band gap (r²SCAN+D4): 3.22 eV, indirect, from Γ to a point near k = (0, 0, 0.86). At their nearest, the two edges' k-points lie 0.23 Å⁻¹ apart. The least direct gap is 3.24 eV, at a point near k = (0, 0, 0.6). Here k is in the reciprocal axes of the conventional cell."]}, "run_times": {"this_calculation": ["The learned potential PET-MAD, first guess at the structure, which DFT may not use (36 atoms): 12 s on 4 vCPUs (Intel Xeon).", "r²SCAN+D4 single point (36 atoms, 25 k-points, spin-polarised): 18 s on 4 vCPUs (AMD EPYC).", "r²SCAN+D4 single point (36 atoms, 108 k-points): 9 s on 16 vCPUs (AMD EPYC).", "r²SCAN+D4 relaxation (36 atoms, 25 k-points, 6 steps): 9 s on 16 vCPUs (AMD EPYC).", "r²SCAN+D4 single point with band energies, 2 runs (36 atoms, 25 k-points): 9 s (bands at 11 k-points) and 13 s (bands at 36 k-points) on 16 vCPUs (AMD EPYC).", "r²SCAN+D4 single point with band energies (36 atoms, 25 k-points, bands at 7 k-points): 20 s on 4 vCPUs (AMD EPYC).", "Together these used 14 vCPU-minutes."]}}